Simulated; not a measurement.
{"material": "A free film of monoclinic (P2₁/c) ZrO2 with (011) faces, 8 layers of cations thick, at its crystal's own lattice, with 5 × (H2O taken up) on each face of the cell", "series": ["A free film of monoclinic (P2₁/c) ZrO2 with (011) faces, 8 layers of cations thick, at its crystal's own lattice, with both faces ended alike. What changes is the ending.", "A free film of a compound in the phase monoclinic (P2₁/c) with (011) faces, 8 layers of cations thick, at its crystal's own lattice, with 5 × (H2O taken up) on each face of the cell. What changes is the compound.", "A free film of monoclinic (P2₁/c) ZrO2 with (011) faces, 8 layers of cations thick, at its crystal's own lattice, with n × (H2O taken up) on each face of the cell. What changes is the number n.", "A free film of ZrO2 with faces that come from the fluorite cube's {110}, 8 layers of cations thick, at its crystal's own lattice, with 5 × (H2O taken up) on each face of the cell. What changes is the phase and its face."], "method": "Plane-wave PAW DFT in VASP 6.6.1, with static nuclei and a 600 eV cutoff, on a neutral periodic film of Zr16O42H20 with 14 Å of vacuum and a dipole correction. It was cut from the crystal's r²SCAN+rVV10 structure (indexed on a cell of 5.130, 5.234 and 5.291 Å at 90.0°, 99.1° and 90.0°), with a face of 5.130 × 7.442 Å at 83.5°. Energies are on a 3×1 k-mesh that is shifted off Γ. Levels are on a 2×2 one with Γ, which can miss a band's edge, and so are HSE06's energies, as differences from r²SCAN+rVV10's. One-shot HSE06 is HSE06's energy and levels on r²SCAN+rVV10's orbitals, without self-consistency. There is no vibrational energy, substrate or electrode. The learned potential PET-MAD, with an electrostatic term of ours, relaxed 1791 arrangements of a face on 2 cuts of the crystal, with the inside held, and then 64 whole films. It also relaxed 8 starts made from the forms that like films take at another thickness or strain, in a smaller cell or in a like compound. With steps from PET-MAD, r²SCAN+rVV10 relaxed 4 structures, and this is the lowest that keeps the phase. The others ended +0.11, +0.13 and +0.19 eV from it. No larger cell was searched, and no other phase unless this film or a like one fell into it. Every atom was free, with no symmetry. The other functionals' values are single points on that structure and on its crystal's. By our own marks, a film keeps its phase if at most a twentieth of its middle layers' bonds break, as few are new, and as vectors they lie within 0.42 Å of the crystal's on average. A bond that moves by over 1.2 Å counts as broken.", "known_errors": ["r²SCAN+rVV10's adsorption energies of water, with no vibrations, against 10 heats measured on oxides' powders: 39% off on average (our mark is 25%), and 10 are too large in size; the changes between them are 59% off (mark 50%), and 26 of 33 go the right way. This missed our marks.", "r²SCAN+rVV10's adsorption energies of water and ammonia, with no vibrations, against 6 from thermal desorption off single faces of TiO2 and MgO: 24% off on average (our mark is 25%), and 5 are too large in size; the changes between them are 40% off (mark 50%), and 6 of 6 go the right way. This met our marks.", "r²SCAN+rVV10's surface energies with water, against 7 measured on powders: 62% off on average (our mark is 25%), and 0 are too large in size; the changes between them are 92% off (mark 50%), and 13 of 17 go the right way. This missed our marks.", "The crystals' ionisation energies in HSE06, one-shot or self-consistent, against 9 from photoemission on oxides and GaN: 7% off on average (our mark is 10%), and 3 are too large in size; the changes between them are 71% off (mark 50%), and 24 of 27 go the right way. This missed our marks.", "A search with twice the effort, from another seed, found a lower form, by over 0.02 J/m², in 3 of 34 films with an ending or moved ions that keep their phase. The largest gain was 0.09 J/m², or 8% of their mean surface energy.", "The records give the forms so found, but a film with no such start may have missed as much.", "With hydrogen on the faces, the levels depend on which of several nearly tied arrangements is lowest. In 33 of our first 94 watered films with several forms, those within 0.1 eV of each other differed by over 0.5 eV in the vacuum's step, and by up to 1.9 eV, or 30% of an ionisation energy.", "In PBEsol, Quantum ESPRESSO's energies for each area differ from VASP's by 1.1% on average, in 82 of our bare films.", "On average over the 319 of our bare ZrO2 films that had both, one-shot HSE06 differs from self-consistent HSE06 by 0.2% in the energy for each area, +0.05 eV (+0.6%) in the ionisation energy and +0.12 eV (+2.4%) in the gap."], "doubts": ["Some of these results are doubtful; see the notes after them."], "thickness_at_the_crystal's_density_nm": 1.48, "r²SCAN+rVV10_phase": "Of the 78 bonds that its middle has as cut, it has broken 0, and it has made 0 new. As vectors they lie 0.14 Å from the crystal's. The coordination there is 6.7. So it keeps its phase.", "energies": {"about": "The film's energy over that of its crystal and the gases, for the area of its two faces, so it's their mean. The cell takes up 10 H2O, as free molecules at 0 K.", "surface_energy_J_per_m2": {"r²SCAN+rVV10": -0.847, "r²SCAN": -0.79, "PBEsol": -0.892, "LDA": -1.471, "one-shot HSE06": -0.579}, "the_compound's_usual_phase": "monoclinic (P2₁/c)", "the_film's_energy_over_that_phase's_crystal_and_the_gases_meV_per_cation": {"r²SCAN+rVV10": -250.6, "r²SCAN": -233.8, "PBEsol": -264.0, "LDA": -435.4, "one-shot HSE06": -171.5}, "coverage": "13.18 × (H2O taken up) per nm²", "energy_of_the_change_from_the_bare_film_eV": {"for": "each (H2O taken up)", "r²SCAN+rVV10": -1.254, "r²SCAN": -1.127, "PBEsol": -1.128, "LDA": -1.496, "one-shot HSE06": -0.978, "methods_agree_on_the_sign": "yes"}}, "r²SCAN+rVV10_stress": {"about": "The film's stress beyond its crystal's, as the mean of its two faces. It's positive where a face would shrink, and x is along the cell's first axis.", "surface_stress_N_per_m": {"xx": -1.46, "yy": -0.07, "xy": 0.98}}, "levels_eV": {"the_top's_vacuum_over_the_bottom's": {"r²SCAN+rVV10": 0.0, "r²SCAN": 0.0, "PBEsol": 0.0, "LDA": 0.0}, "about_the_edges": "Against the vacuum beside each face. The film's own edges are its last filled and first empty levels, wherever in the film they lie. The crystal's edges are those of the bulk, placed by the mean potential at the middle layers' cations, so they leave out surface states and confinement.", "the_film's_own_edges": {"r²SCAN+rVV10": {"top": {"ionisation_energy": 5.96, "electron_affinity": 1.56}, "bottom": {"ionisation_energy": 5.97, "electron_affinity": 1.56}, "gap": 4.41}, "one-shot HSE06": {"top": {"ionisation_energy": 6.69, "electron_affinity": 1.09}, "bottom": {"ionisation_energy": 6.7, "electron_affinity": 1.1}, "gap": 5.6}}, "the_crystal's_edges": {"r²SCAN+rVV10": {"top": {"ionisation_energy": 5.85, "electron_affinity": 1.71}, "bottom": {"ionisation_energy": 5.86, "electron_affinity": 1.71}, "gap": 4.15}, "one-shot HSE06": {"top": {"ionisation_energy": 6.58, "electron_affinity": 1.27}, "bottom": {"ionisation_energy": 6.59, "electron_affinity": 1.27}, "gap": 5.31}}, "change_in_the_crystal's_ionisation_energy_from_the_bare_film_as_the_faces'_mean": {"r²SCAN+rVV10": -0.43, "one-shot HSE06": -0.44, "methods_agree_on_the_sign": "yes"}}, "r²SCAN+rVV10_structure": {"about": "Coordinations are Hoppe's effective ones, with their weighted bond lengths. An anion's charge is Bader's, with its hydrogens'. A face's anions are those down to 1.2 Å under its outer layer of cations.", "space_group_within_0.05_A": "P-1", "its_cut_leaves_two_like_faces": true, "the_crystal": {"coordination": 6.7, "bond_A": 2.143, "bader_charge_e": 2.67, "anions": ["4 O on 3 cations at 2.10 Å, -1.31 e", "4 O on 4 cations at 2.21 Å, -1.36 e"]}, "layers_of_cations_from_the_top": {"coordination": [6.7, 6.6, 6.7, 6.6, 6.6, 6.7, 6.6, 6.7], "bond_A": [2.146, 2.137, 2.14, 2.137, 2.137, 2.14, 2.137, 2.146], "bader_charge_e": [2.71, 2.68, 2.68, 2.67, 2.67, 2.68, 2.68, 2.71]}, "spacings_between_them_A": [1.596, 2.123, 1.586, 2.131, 1.586, 2.123, 1.597], "their_changes_from_the_crystal's_percent": [2.8, -1.1, 2.2, -0.7, 2.2, -1.1, 2.9], "each_face's_anions_and_any_foreign_ones_inside": {"top": ["3 O on 3 cations at 2.10 Å, -1.31 e", "2 OH on 1 cation at 2.12 Å, -0.69 e", "1 OH on 2 cations at 2.15 Å, -0.68 e", "1 OH on 3 cations at 2.27 Å, -0.71 e", "2 OH2 on 0 cations, -0.01 e", "1 OH2 on 1 cation at 2.26 Å, -0.01 e"], "bottom": ["3 O on 3 cations at 2.10 Å, -1.31 e", "2 OH on 1 cation at 2.12 Å, -0.69 e", "1 OH on 2 cations at 2.15 Å, -0.68 e", "1 OH on 3 cations at 2.27 Å, -0.71 e", "2 OH2 on 0 cations, -0.02 e", "1 OH2 on 1 cation at 2.26 Å, -0.01 e"]}, "cell_A": [[5.13, 0.0, 0.0], [0.84, 7.395, 0.0], [0.0, 0.0, 35.6]], "fractional_positions": {"H": "0.6469 0.5880 0.8030; 0.6266 0.5135 0.7610; 0.8131 0.7667 0.7532; 0.4264 0.7918 0.7506; 0.2401 0.0737 0.7495; 0.2987 0.2696 0.7439; 0.7899 0.2857 0.7439; 0.0530 0.8523 0.7323; 0.2380 0.5886 0.7108; 0.9987 0.1294 0.7066; 0.9371 0.3847 0.2934; 0.6985 0.9257 0.2892; 0.8825 0.6618 0.2678; 0.1460 0.2283 0.2562; 0.6372 0.2444 0.2561; 0.6956 0.4404 0.2506; 0.5090 0.7219 0.2494; 0.1223 0.7474 0.2469; 0.3089 0.0004 0.2390; 0.2878 0.9260 0.1970", "O": "0.6308 0.6267 0.7774; 0.1548 0.1978 0.7494; 0.8548 0.8598 0.7352; 0.6321 0.3553 0.7342; 0.3473 0.8524 0.7284; 0.2438 0.5013 0.6906; 0.8841 0.1100 0.6852; 0.7524 0.6302 0.6749; 0.4078 0.1455 0.6645; 0.2862 0.8283 0.6520; 0.9123 0.3510 0.6318; 0.8216 0.8883 0.6274; 0.4201 0.4588 0.6230; 0.3468 0.0240 0.5859; 0.9485 0.6158 0.5817; 0.8629 0.1400 0.5755; 0.4796 0.6642 0.5580; 0.3718 0.3398 0.5469; 0.9964 0.8638 0.5282; 0.9007 0.3908 0.5230; 0.5143 0.9803 0.5182; 0.4217 0.5343 0.4818; 0.0353 0.1237 0.4771; 0.9397 0.6508 0.4719; 0.5644 0.1748 0.4531; 0.4564 0.8504 0.4421; 0.0732 0.3745 0.4246; 0.9874 0.8986 0.4184; 0.5893 0.4907 0.4141; 0.5157 0.0551 0.3770; 0.1142 0.6260 0.3727; 0.0236 0.1632 0.3683; 0.6498 0.6859 0.3480; 0.5279 0.3686 0.3356; 0.1833 0.8840 0.3251; 0.0518 0.4040 0.3149; 0.6922 0.0128 0.3094; 0.5882 0.6615 0.2716; 0.3038 0.1586 0.2658; 0.0807 0.6545 0.2649; 0.7810 0.3162 0.2506; 0.3044 0.8873 0.2226", "Zr": "0.6025 0.8955 0.6831; 0.6155 0.3681 0.6748; 0.0750 0.6205 0.6387; 0.1022 0.0805 0.6296; 0.6767 0.4137 0.5792; 0.6920 0.8746 0.5699; 0.1653 0.1306 0.5341; 0.1734 0.5894 0.5258; 0.7627 0.9251 0.4742; 0.7707 0.3841 0.4660; 0.2440 0.6401 0.4302; 0.2593 0.1006 0.4209; 0.8337 0.4336 0.3705; 0.8609 0.8937 0.3614; 0.3203 0.1458 0.3252; 0.3334 0.6188 0.3169"}}, "notes_on_the_results": {"doubts": ["Some of its molecules are on no cation, and can turn at little cost, so its levels and the vacuum's step are those of just one of many nearly tied arrangements."]}, "run_times": ["a crystal's r²SCAN+rVV10 relaxation in VASP, with steps from PET-MAD, 10 runs (12 to 24 atoms): 274 to 1,537 s each on 16 vCPUs (AMD EPYC, Intel Xeon).", "a search of the faces with the learned potential PET-MAD, 6 runs (48 to 78 atoms): 86 to 1,362 s each on 16 vCPUs (AMD EPYC, Intel Xeon).", "a film's r²SCAN+rVV10 relaxation in VASP, with steps from PET-MAD (48 atoms): 653 s on 16 vCPUs (AMD EPYC).", "a film's r²SCAN+rVV10 relaxation in VASP, with steps from PET-MAD, 4 runs (78 atoms): 589 to 2,063 s each on 32 vCPUs (AMD EPYC, Intel Xeon).", "relaxations with the learned potential PET-MAD, 5 runs (48 to 78 atoms): 33 to 100 s each on 8 vCPUs (AMD EPYC, Intel Xeon).", "a film's single points in VASP, in r²SCAN+rVV10, r²SCAN, PBEsol and the LDA, with Bader's charges by critic2 (78 atoms): 1,081 s on 32 vCPUs (Intel Xeon).", "a film's one-shot HSE06 single point in VASP, after one in r²SCAN+rVV10, 2 runs (48 to 78 atoms): 877 to 1,811 s each on 16 vCPUs (AMD EPYC).", "a crystal's single points in VASP, in r²SCAN+rVV10, r²SCAN, PBEsol and the LDA, with Bader's charges by critic2 (12 atoms): 224 s on 8 vCPUs (AMD EPYC).", "a crystal's one-shot HSE06 single point in VASP, after one in r²SCAN+rVV10, 2 runs (12 atoms): 176 to 197 s each on 8 vCPUs (AMD EPYC).", "a crystal's single points in VASP, in r²SCAN+rVV10, r²SCAN, PBEsol and the LDA, with Bader's charges by critic2 (12 atoms): 179 s on 16 vCPUs (AMD EPYC).", "a film's single points in VASP, in r²SCAN+rVV10, r²SCAN, PBEsol and the LDA, with Bader's charges by critic2 (48 atoms): 1,017 s on 16 vCPUs (AMD EPYC).", "a film's HSE06 single point in VASP, after one in r²SCAN+rVV10 (48 atoms): 4,345 s on 32 vCPUs (AMD EPYC).", "a crystal's HSE06 single point in VASP, after one in r²SCAN+rVV10 (12 atoms): 1,175 s on 32 vCPUs (AMD EPYC).", "a crystal's r²SCAN+rVV10 relaxation in VASP, with steps from PET-MAD, 2 runs (12 atoms): 330 to 446 s each on 8 vCPUs (Intel Xeon).", "a molecule's r²SCAN+rVV10 relaxation in VASP, and its single points in the other functionals (3 atoms): 457 s on 16 vCPUs (AMD EPYC)."]}